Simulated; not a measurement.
{"step": "Si3H8* → SiH3SiH2* + SiH3*", "covered_by": "(EtCp)*, 3 in the cell, or 1.9 a nm²", "abbreviations": {"EtCp": "ethylcyclopentadienyl, C7H9"}, "face": "CoSi(100)", "about": "Part of a network of reactions for the thermal atomic layer deposition of CoSi on itself. The slab was cut from the crystal at rev-vdW-DF2's lattice (a = 4.419 Å), and is 7.5 Å thick, with its lowest 50% of atoms held and Co and Si outermost. In rev-vdW-DF2 it had the lowest surface energy, by only 1 to 3%, of 29 endings of 6 low-index faces that aren't polar, each in its smallest cell, at chemical potentials midway between those of the film's equilibria with its two neighbouring solids. In rev-vdW-DF2's tests of this slab with Cl, CO and an adatom, a finer k-mesh than the energies' moved an energy of adsorption by up to 0.008 eV (0.5%), a wider cell (where the site was the same) by 0.005 eV (0.3%), and more held layers by 0.01 eV (0.7%), where the percentages are of those energies' mean size. The clean slab has no moment in rev-vdW-DF2, but r²SCAN+rVV10 has a magnetic state that is 20 meV an atom lower, which isn't used.", "method": "Plane-wave PAW DFT in our DFT code. rev-vdW-DF2 made the structures and vibrations, from starts that learned potentials proposed, and r²SCAN+rVV10, optB88-vdW and RPBE are single points on those structures. optB88-vdW is close kin to rev-vdW-DF2, so their agreement shows little. RPBE has no dispersion, so it binds large fragments too weakly, to the slab and to each other. A star marks what is adsorbed. Energies are electronic, with no zero-point energy unless they say so. PET-MAD ran with D3 dispersion. The slab is Co64Si64, with its lowest 64 atoms held, in a cell of 1.56 nm² by 27.5 Å, with a dipole correction. Its k-mesh is 2×2 shifted for structures and 2×2 shifted for energies, which are extrapolated from a Gaussian smearing of 0.2 eV. Each energy had a search for lower electronic states. rev-vdW-DF2's also tested for a magnet, and the other methods have spin only where it found one. In a bond or a structure the slab's atoms are marked (s) and the layer's (l), and z is from the slab's highest atom under the layer alone. Atoms count as bonded within 1.22 times the sum of their covalent radii plus 0.1 Å, and hollows of different stacking aren't told apart. Wavenumbers are with the slab held still, so by the reduced mass the stretch of a bond to one of its atoms is too low, by up to about half where that atom is much the lighter. The layer is held still too, so the stretch of a heavy atom's bond to one of its light atoms can be several times too low. The layer's copies are spectators, and whatever the equation names is added to them. Every structure has that same count, which stay whole on the slab but are arranged anew, and its energy is taken against the layer alone, as its own search arranged it, which needn't be the lowest way. What is added can squeeze the spectators into the rest of a small cell, which can cost more than on a wide face at this coverage. Only a metal atom that is added, bare or in a complex, may bond to spectators, and not if one of its ligands is their like. Any other bond to one counts as another species, and so as another step. Whether such a layer would form, or last at a process's temperature, isn't tested here. Each reactant and product is at its lowest found, in a cell of its own with the whole layer. But Si3H8* was sought by landing the free molecule, so a lower form may lie behind a barrier. A path may pass through such a form, and the values still count from the given one.", "the_layer_alone_in_rev-vdW-DF2": {"copies_by_their_bonds": {"C to 1 Co (×2); C to 1 Si": 3}}, "search": "The learned potential PET-MAD began 18 scans and 40 guesses with the bonds half made, tried tops in 96 further arrangements of the spectators, and refined the lowest. DFT tried 3 of its lowest paths, and a lower one may exist. Moves between sites, of the spectators too, are taken to be faster than the step.", "known_errors": ["Against 15 barriers of small molecules on Ru, Rh, Ir and NiAl, derived from measurements (three are those of functionals that match molecular beams, one of them RPBE), the mean absolute error was 0.41 eV (46% of the mean size) in rev-vdW-DF2, 0.50 (55%) in r²SCAN+rVV10, 0.35 (39%) in optB88-vdW and 0.16 (18%) in RPBE. On average rev-vdW-DF2 put the 7 from the gas 0.56 eV (77%) too low, the 5 splittings on the surface 0.29 eV (31%) too low and the 3 recombinations 0.28 eV (22%) too high. In rev-vdW-DF2, 29 differences between them of over 0.2 eV (0.87 on average) were 58% off, and 86% had the right sign. So rev-vdW-DF2 missed our pass mark (0.2 eV and 25%, with differences under 50% off and 85% right in sign). RPBE met it. Trends between faces are barely tested. No measured case had a halogen, a precursor or a large ligand, or was on Mo or a silicide.", "That check is of clean faces. Among spectators only two values were checked, water's binding among O on Ru and CO's barrier to burning among O on Rh (with 0.44 of a layer, against the measured 0.5), and the mean absolute error was 0.18 eV (20% of the mean size) in rev-vdW-DF2, 0.33 (37%) in r²SCAN+rVV10, 0.18 (21%) in optB88-vdW and 0.27 (30%) in RPBE. These are too few for a pass.", "A lower arrangement may exist. A fragment that is no step's reactant has seldom had such a start.", "Of 161 random states and tops on covered faces, a search twice as long from another seed found one lower by over 0.1 eV for 29 (18%), by 1.12 eV at most, and only a higher one for 25. It found one for 1 of the 2 that had none.", "In 14 random cases with no spin in the narrower cells, VASP's r²SCAN+rVV10 gave the saddles' heights over their two ends within 0.008 eV of this program's on average (1.0% of their mean size), and 0.04 eV at worst."], "outcome": "The top is a saddle that was converged on DFT's forces, with a negative curvature along its mode. DFT relaxations from its two sides gave the structures before and after it. Those could stop at 0.05 eV/Å, so either may be a shelf and no true minimum.", "top_above_the_reactants_eV": {"covered": {"rev-vdW-DF2": 0.42, "r²SCAN+rVV10": 0.52, "optB88-vdW": 0.39, "RPBE": 0.49, "range": "0.13 eV, 29% of their mean size (0.13 eV without RPBE)"}, "clean": {"rev-vdW-DF2": 0.4, "r²SCAN+rVV10": 0.49, "optB88-vdW": 0.37, "RPBE": 0.44}}, "top_above_the_free_molecule_eV": {"covered": {"rev-vdW-DF2": -2.49, "r²SCAN+rVV10": -2.87, "optB88-vdW": -2.25, "RPBE": -0.77, "range": "2.10 eV, 100% of their mean size (0.62 eV without RPBE)", "signs": "agree"}, "clean": {"rev-vdW-DF2": -3.07, "r²SCAN+rVV10": -3.52, "optB88-vdW": -2.78, "RPBE": -1.66}}, "top_above_the_products_eV": {"covered": {"rev-vdW-DF2": 1.44, "r²SCAN+rVV10": 1.63, "optB88-vdW": 1.29, "RPBE": 1.26, "range": "0.37 eV, 26% of their mean size (0.34 eV without RPBE)"}, "clean": {"rev-vdW-DF2": 0.73, "r²SCAN+rVV10": 0.91, "optB88-vdW": 0.56, "RPBE": 0.7}}, "reaction_energy_eV": {"covered": {"rev-vdW-DF2": -1.02, "r²SCAN+rVV10": -1.12, "optB88-vdW": -0.9, "RPBE": -0.78, "range": "0.34 eV, 36% of their mean size (0.22 eV without RPBE)", "signs": "agree"}, "clean": {"rev-vdW-DF2": -0.33, "r²SCAN+rVV10": -0.43, "optB88-vdW": -0.19, "RPBE": -0.26}}, "rise_of_the_top_from_the_clean_face_eV": {"rev-vdW-DF2": 0.59, "r²SCAN+rVV10": 0.65, "optB88-vdW": 0.53, "RPBE": 0.89, "range": "0.36 eV, 54% of their mean size (0.12 eV without RPBE)", "signs": "agree"}, "entrance": "PET-MAD pressed the molecule through the layer onto the slab and lifted it off in several ways, and DFT relaxed only the highest point of the lowest one or two, with the height of its centre held and springs that keep its bonds from stretching far, which can raise it. A point whose layer then moved by over 0.8 Å is passed over, so the easiest way in may be lower. It lay 5.8 Å from the slab, and at -0.17 eV against the free molecule in rev-vdW-DF2. So no clear barrier over the gas was seen, but the potential may hide one further in. The layer moved by up to 0.4 Å in that relaxation, so a point further in may lie higher.", "rates": {"about": "By transition-state theory, at kT/h over the highest in free energy of the top and the two sides, with no tunnelling, diffusion or count of equivalent paths. Where two fragments meet, a constant is per site, and is to be multiplied by both coverages. The adsorbate's atoms vibrate harmonically on a rigid slab, with imaginary modes and those under 50 cm⁻¹ raised to that, which understates the entropy of what is loosely bound. They leave out the layer's own vibrations and the entropy of its arrangements.", "°C": [200, 300, 400], "forward": {"rev-vdW-DF2_zero_point_change_to_the_top_eV": -0.01, "rev-vdW-DF2_prefactor_over_the_top_at_300_°C_per_s": "4.4e+12", "log10_rate_constant_per_s": {"rev-vdW-DF2": [8.3, 9.1, 9.6], "r²SCAN+rVV10": [7.3, 8.2, 8.9], "optB88-vdW": [8.6, 9.3, 9.8], "RPBE": [7.6, 8.5, 9.1], "range": [1.3, 1.1, 0.9], "range_without_RPBE": [1.3, 1.1, 0.9]}}, "backward": {"rev-vdW-DF2_zero_point_change_to_the_top_eV": 0.0, "rev-vdW-DF2_prefactor_over_the_top_at_300_°C_per_s": "4.4e+12", "log10_rate_constant_per_s": {"rev-vdW-DF2": [-2.7, 0.0, 1.9], "r²SCAN+rVV10": [-4.8, -1.7, 0.4], "optB88-vdW": [-1.1, 1.3, 3.0], "RPBE": [-0.8, 1.5, 3.2], "range": [4.0, 3.2, 2.8], "range_without_RPBE": [3.7, 3.0, 2.6]}}, "from_the_gas": {"about": "Of an ideal gas that is trapped at every collision, and then either leaves or takes this step, on 15 sites a nm². It assumes a free way to where the path begins, which may be a ready hole in the layer, so the real chance may be orders of magnitude lower.", "collisions_per_site_and_s_at_10_Pa": [8400.0, 7600.0, 7000.0], "log10_chance_per_collision_if_the_way_in_is_free": {"rev-vdW-DF2": [0.0, 0.0, 0.0], "r²SCAN+rVV10": [0.0, 0.0, 0.0], "optB88-vdW": [0.0, 0.0, 0.0], "RPBE": [-0.1, -0.8, -1.7], "range": [0.1, 0.8, 1.7], "range_without_RPBE": [0.0, 0.0, 0.0]}}}, "in_rev-vdW-DF2": {"apart": {"Si3H8*": "Si to 1 Co; H to 1 Co (×3); Si to 1 Co and 1 Si (×2)", "SiH3SiH2*": "Si to 2 Co and 3 Si; H to 1 Co (×2); Si to 1 Co and 1 Si", "SiH3*": "Si to 2 Co and 2 Si; H to 1 Co"}, "along_the_path": {"before": {"eV_against_the_top_on_the_structures_mesh": -0.41, "parting_Si5–Si8_Å": 2.65, "bonded": "Si to 1 Co; H to 1 Co (×3); Si to 1 Co and 1 Si (×2)"}, "top": {"eV_against_the_top_on_the_structures_mesh": 0.0, "parting_Si5–Si8_Å": 3.46, "bonded": "Si to 1 Co; H to 1 Co (×3); Si to 1 Co and 2 Si; Si to 1 Co and 1 Si"}, "after": {"eV_against_the_top_on_the_structures_mesh": -0.17, "parting_Si5–Si8_Å": 4.09, "bonded": "Si to 1 Co; H to 1 Co (×3); Si to 1 Co and 1 Si (×2)"}}, "at_the_top": {"bonds_to_the_slab_Å": {"Si1–Co(s)": [2.3], "H4–Co(s)": [1.52], "Si5–Co(s)": [2.16], "Si5–Si(s)": [2.73, 2.9], "H7–Co(s)": [1.51], "Si8–Si(s)": [2.3], "Si8–Co(s)": [2.35], "H11–Co(s)": [1.59]}, "own_bonds_Å": {"Si1–H2": 1.5, "Si1–H3": 1.51, "Si1–H4": 1.84, "Si1–Si5": 2.39, "Si5–H6": 1.51, "Si8–H9": 1.5, "Si8–H10": 1.49, "Si8–H11": 1.67}, "bader_charge_e": -0.03, "bader_charges_e": {"Si1": 1.62, "Si5": 0.94, "Si8": 1.66}, "work_function_eV": {"the_layer_alone": 4.06, "with_it": 4.2}, "wavenumbers_cm-1": "127i 147 154 185 191 244 297 326 352 385 409 421 476 498 511 565 610 640 665 671 742 789 914 922 1193 1631 1846 1870 2016 2034 2105 2131 2165", "to_the_nearest_spectators_Å": ["H2–H(l) 1.96", "H4–H(l) 2.68", "Si1–H(l) 2.72"], "structure_Å": "Si1 0.00 0.00 1.97; H2 -1.08 0.88 2.53; H3 0.36 -0.83 3.19; H4 -1.00 -1.41 1.36; Si5 2.02 1.25 1.75; H6 2.71 1.45 3.08; H7 3.05 2.76 1.16; Si8 0.00 4.05 1.90; H9 1.27 4.26 2.65; H10 -1.06 3.70 2.89; H11 -0.41 5.62 1.48; Co(s) -0.52 -1.00 -0.03; Si(s) 0.96 0.55 -0.86; Si(s) 3.58 -0.06 -0.07; Co(s) 2.65 2.09 -0.14; Si(s) 0.45 2.99 -0.10; Co(s) -0.53 5.24 -0.06; H(l) -2.49 2.22 2.33; H(l) -3.27 -1.34 2.77; H(l) 0.37 -2.61 2.64"}}, "notes": ["Some of the clean face's values are from a cell of another width."], "doubts": ["Some of these results are doubtful; see the notes after them."], "notes_on_the_results": {"doubts": ["On PET-MAD 27 of 56 starts of Si3H8* broke up, so it may split where it reaches the slab, as most of those starts put it in a ready hole in the layer. Its state is only the lowest that stayed whole.", "In rev-vdW-DF2 2 of 4 starts of Si3H8* on the clean face didn't stay as they were. The lowest of those became SiH3SiH2SiH2* + H*, 0.19 eV above the given state, which may be short-lived.", "On PET-MAD 58 of 112 starts of Si3H8* on the clean face broke up, so it may split as it lands. Its state is only the lowest that stayed whole."]}, "run_times": ["a search for a fragment's layers with the learned potential PET-MAD (288 atoms): 15,707 s on 16 vCPUs (AMD EPYC).", "anneals by molecular dynamics, and relaxations with a learned potential, and not DFT (176 atoms): 137 s on one shared H100.", "relaxations with a learned potential, and not DFT (176 atoms): 2 s on one shared H100.", "rev-vdW-DF2 relaxation of a slab in our DFT code, 4 runs (176 atoms): 297 to 622 s each on 16 vCPUs (AMD EPYC).", "rev-vdW-DF2 single point on a slab in our DFT code, with a search for lower electronic states, 3 runs (176 to 187 atoms): 63 to 3,667 s each on 16 vCPUs (AMD EPYC, Intel Xeon).", "a search for a fragment's poses with the learned potential PET-MAD (139 atoms): 1,536 s on 16 vCPUs (AMD EPYC).", "a search for a step's saddles with the learned potential PET-MAD, 2 runs (139 to 187 atoms): 2,184 to 3,680 s each on 16 vCPUs (AMD EPYC).", "a search for a fragment's poses among spectators with the learned potential PET-MAD (187 atoms): 2,033 s on 16 vCPUs (Intel Xeon).", "rev-vdW-DF2 search for a saddle and its ends in our DFT code, with the learned potential PET-MAD choosing the steps (187 atoms): 1,847 s on 16 vCPUs (AMD EPYC).", "r²SCAN+rVV10 single point on a slab in our DFT code, with a search for lower electronic states, 2 runs (176 to 187 atoms): 403 to 812 s each on 16 vCPUs (AMD EPYC, Intel Xeon).", "optB88-vdW single point on a slab in our DFT code, with a search for lower electronic states, 2 runs (176 to 187 atoms): 70 to 109 s each on 16 vCPUs (AMD EPYC).", "RPBE single point on a slab in our DFT code, with a search for lower electronic states, 2 runs (176 to 187 atoms): 53 to 72 s each on 16 vCPUs (AMD EPYC).", "rev-vdW-DF2 force constants of an adsorbate by finite differences in our DFT code, 2 runs (187 atoms): 1,113 to 1,575 s each on 16 vCPUs (AMD EPYC, Intel Xeon)."]}